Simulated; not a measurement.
{"formula": "Tl2BaPaF8", "space_group": "I-4m2", "property": "a calculation that gave no result", "of": {"calculation": "a calculation of field gradients", "settings": {"element": "Ba", "spin_orbit": false}}, "method": {"name": "a calculation of field gradients, for the crystal as relaxed in r²SCAN", "program": "dft"}, "notes": ["The remaining notes are on the crystal's structure and ground state.", "Few compounds of Pa have been made, so a missing competing phase is likelier than usual.", "A partly filled 5f shell has several states in r²SCAN, and a calculation can end in one that is up to 0.1 eV per atom above the lowest, with another gap and another ranking of the magnetic orders.", "r²SCAN puts the filled 5f levels of protactinium too high and the empty ones too low, so the real gap may be much wider than r²SCAN's, as it was by 1.5 to 2 eV in our tests of three dioxides.", "With spin–orbit coupling a gap in r²SCAN is usually too narrow, so it needn't be nearer the real one than the gap without.", "r²SCAN can choose the wrong magnetic order, or give one to a crystal that really has none."], "caution": "The crystal's structure or ground state is in some doubt; see the notes after the results.", "structure": {"cell": {"a": 6.231, "c": 11.817}, "sites": [["Tl", "2a", 0, 0, 0], ["Tl", "2c", 0, 0.5, 0.25], ["Ba", "2b", 0, 0, 0.5], ["Pa", "2d", 0, 0.5, 0.75], ["F", "16j", 0.2077, 0.2774, 0.6362]], "relaxed_in": "r²SCAN", "starting_structure": "a calculated one from the Alexandria database"}, "ground_state": {"method": "r²SCAN", "program": "dft", "energy_above_hull_meV_per_atom": 42, "magnetic_order": "ferromagnetic", "kind_of_order_is_decided_in_this_method": false}, "notes_on_the_results": {"notes": ["The electrons settled in another state when they were calculated again.", "The remaining notes are on the crystal's structure and ground state.", "The ground state's moments on protactinium are the spins alone, without the orbital moments that spin–orbit coupling brings. The real moments on protactinium, and their order, may be quite different, or they may vanish.", "The magnetic order is undecided, since the lowest states are too close to rank with confidence."]}, "run_times": {"this_calculation": ["r²SCAN single point with electric field gradients, 2 runs (12 atoms, 6×6×6 k-mesh, spin-polarised): 93 s to 1.7 min each on 4 vCPUs (Intel Xeon)."]}}